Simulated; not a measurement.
{"formula": "Os2Si3", "space_group": "Pbcn", "property": "relaxed structure and ground state", "method": {"name": "r²SCAN", "program": "VASP 6.6.1", "in_general": "The crystal is relaxed with density functional theory in VASP, a plane-wave PAW code, using r²SCAN, a meta-GGA functional, with spin. DFT starts from a learned potential's guess (PET-MAD or PET-OMat) where that lies near the starting structure, and from the starting structure too where the guess goes far. A few collinear magnetic orders are tried wherever a moment survives, and the relaxation keeps the starting symmetry unless such an order lowers it. All this is at 0 K, for perfectly ordered crystals, without zero-point energy, spin–orbit coupling, a Hubbard U or long-range dispersion forces. VASP gives the energies, forces and stresses, and our own optimiser moves the atoms and the cell, with the stress corrected for the finite cutoff."}, "values": {"volume_Å3_per_atom": 14.01, "density_g_per_cm3": 11.01, "formation_energy_eV_per_atom": -0.447, "cohesive_energy_eV_per_atom": 6.46, "band_gap_eV": 0.96, "least_direct_gap_eV": 0.96, "magnetic_order": "none"}, "structure": {"cell": {"a": 11.188, "b": 8.961, "c": 5.591}, "sites": [["Os", "4c", 0, 0.0373, 0.25], ["Os", "4c", 0, 0.577, 0.25], ["Os", "8d", 0.2449, 0.1872, 0.2378], ["Si", "8d", 0.0742, 0.2048, 0.9427], ["Si", "8d", 0.1323, 0.3965, 0.3971], ["Si", "8d", 0.1804, 0.0636, 0.5897]], "relaxed_in": "r²SCAN", "starting_structure": "a calculated one from the Materials Project", "before_relaxation": {"space_group": "Pbcn", "cell": {"a": 11.195, "b": 8.966, "c": 5.598}, "sites": [["Os", "4c", 0, 0.0371, 0.25], ["Os", "4c", 0, 0.577, 0.25], ["Os", "8d", 0.2448, 0.1872, 0.2374], ["Si", "8d", 0.0745, 0.2043, 0.9418], ["Si", "8d", 0.1312, 0.3951, 0.397], ["Si", "8d", 0.1809, 0.0633, 0.5894]]}}, "notes_on_the_results": {"notes": ["Relaxed Os₂Si₃: space group Pbcn, 40 atoms in the primitive cell, 14.01 Å³ per atom, 11.01 g/cm³", "Neighbours: Os1 has 8 Si at 2.39 to 2.78 Å and 4 Os (2 at 2.87 and 2 at 3.05 Å). Os2 has 6 Si (2 at 2.34, 2 at 2.38 and 2 at 2.48 Å) and 4 Os (2 at 3.02 and 2 at 3.12 Å). Os3 has 8 Si (7 at 2.37 to 2.53 and 1 at 3.08 Å) and 4 Os (3 at 3.02 and 1 at 3.05 Å). Si1 has 5 Os at 2.38 to 2.56 Å and 3 Si (1 at 2.63, 1 at 2.72 and 1 at 2.81 Å). Si2 has 5 Os (4 at 2.34 to 2.48 and 1 at 3.08 Å) and 3 Si (1 at 2.73, 1 at 2.79 and 1 at 3.02 Å). Si3 has 5 Os at 2.37 to 2.78 Å and 4 Si at 2.63 to 2.81 Å.", "Formation energy: −0.447 eV per atom, from hcp Os (space group P6_3/mmc) and Si (space group Fd-3m).", "Cohesive energy: 6.46 eV per atom, from free atoms. The elements' own are Os 8.04, Si 4.67. These all leave out spin–orbit coupling, which usually lowers a free atom's energy more than a bound one's, and so would probably lower the crystal's cohesive energy.", "Magnetism: no moments survive from a start with parallel spins.", "Band gap (r²SCAN): 0.96 eV, direct, at Γ."]}, "run_times": {"this_calculation": ["The learned potential PET-MAD, first guess at the structure, which DFT may not use (40 atoms): 28 s on 4 vCPUs (AMD EPYC).", "VASP, r²SCAN single point (40 atoms, 8 k-points, spin-polarised, light settings): 25 min on 4 vCPUs (AMD EPYC).", "VASP, r²SCAN single point, 2 runs (40 atoms): 7.8 min (54 k-points) and 15 min (64 k-points) on 16 vCPUs (AMD EPYC).", "The learned potential PET-OMat, finite-difference Hessian to precondition DFT's relaxation, 2 runs (40 atoms): 11 to 14 s each on 4 vCPUs (AMD EPYC).", "VASP, r²SCAN relaxation, 2 runs (40 atoms): 11 min (24 k-points, 2 steps) and 13 min (8 k-points, 4 steps) on 16 vCPUs (AMD EPYC).", "VASP, r²SCAN single point with band energies (40 atoms, 54 k-points, bands at 84 k-points): 20 min on 16 vCPUs (AMD EPYC).", "Together these used 20 vCPU-hours."]}}